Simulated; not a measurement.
{"material": "C2/m Zn₂V₂O₇(021) on Pnma GeSe(001)", "family": "junctions of semiconductors and insulators", "design": {"substrate": "GeSe", "film": "Zn2V2O7", "fit": 1}, "method": "One abrupt interface between two stoichiometric slabs in vacuum, at 0 K, with the film strained to the substrate. Indices are on the axes of each space group's standard setting. Each crystal was relaxed beforehand in r²SCAN+rVV10 in VASP. The learned potential PET-MAD ranked its faces and endings, and with D3 chose the arrangement, and but for magnetic metals and some other magnets set the film's thinning and inner displacements and each slab's far face, which DFT holds as they are. r²SCAN+rVV10 in our DFT code (PAW, 480 eV, dipole correction) relaxed up to 6 Å on each side of the interface, and the same atoms of each slab alone, for up to three pairs of endings. The values are those of the pair with the highest work of separation less the cost of its two cuts, which is the potential's less what the bare slabs gain in DFT. Band edges are those of the unstrained bulk crystals in HSE06, plus any spin–orbit shift from r²SCAN in VASP, lined up by the atoms' potentials in each slab's middle, and followed to the interface along any field there.", "check_against_measurements": {"summary": "The valence offsets were compared with published measurements on 103 pairs, whatever face was measured, and the conduction offsets on 40, many of them derived from measured gaps. They were 0.91 and 0.93 eV off (root mean square). Half of the valence offsets were within 0.38 eV, but 19 missed by over 1 eV, and the worst by 3.9 eV. Sorted afterwards, those with a face that is said to be made neutral by a partly filled plane, or with a warning of a field, did no better than predicting no change, and those with a gap of over 6 eV were about 1.2 eV off. The work and the dipole are unchecked. About a fifth of the library was added after this comparison: most of its magnets, ordered alloys and semimetals, every crystal of over 24 atoms, and those with Pr, Nd or a noble gas.", "properties": {"valence offset": {"bar": "missed, with a mean error in a change of 0.92 eV, against a bar of 0.35 and 1.76 for predicting no change", "least_change_taken_as_resolved": "0.95 eV"}, "conduction offset": {"bar": "missed, with a mean error in a change of 0.70 eV, against a bar of 0.35 and 1.42 for predicting no change", "least_change_taken_as_resolved": "0.95 eV"}}}, "warnings": ["Nothing tests how far the two crystals would react in time, or whether this interface could be grown. Other faces, endings or oxygen contents can give very different values."], "caution": "Some of these results are doubtful; see the notes after them.", "substrate": {"formula": "GeSe", "space_group": "Pnma", "lattice_lengths_A": [10.904, 3.785, 4.571], "face": "(001)", "cells_in_the_ending": 1, "outer_planes_before_relaxing": "Ge, Se₂ at 1.8 Å, Ge at 2.3 Å", "on_the_relaxed_bare_face": "each element's outermost atom lies at a depth of 0.0 Å for Ge and 1.3 Å for Se", "hse06_gap_eV": 1.33, "r2scan_rvv10_gap_without_spin_orbit_coupling_eV": 1.04, "spin_orbit_coupling_included": true, "bare_ionisation_energy_eV": 4.86, "bare_electron_affinity_eV": 3.53}, "film": {"formula": "Zn2V2O7", "space_group": "C2/m", "lattice_lengths_A": [6.448, 8.465, 4.968], "face": "(021)", "cells_in_the_ending": 1, "outer_planes_before_relaxing": "O, O at 1.3 Å, ZnVO at 1.7 Å, O₂ at 2.1 Å", "on_the_relaxed_bare_face": "each element's outermost atom lies at a depth of 0.0 Å for O, 1.5 Å for V and 1.8 Å for Zn", "note": "The lattice lengths are the unstrained crystal's, and the bare levels the strained film's.", "hse06_gap_eV": 3.45, "r2scan_rvv10_gap_without_spin_orbit_coupling_eV": 2.27, "spin_orbit_coupling_included": true, "bare_ionisation_energy_eV": 8.84, "bare_electron_affinity_eV": 5.39}, "fit": "2 cells of Zn₂V₂O₇(021) on 2 of GeSe(001), with [11-2] along [010], in 82.6 Å² and 212 atoms; the film is strained by +3.5% and −3.6% in the plane and −0.2% along its normal", "values": {"valence_offset_eV": -3.19, "conduction_offset_eV": -1.07, "work_of_separation_J_per_m2": 0.23, "shortest_distance_across_A": 2.08, "interface_dipole_eV": 0.79, "alignment": "staggered (type II), with the lower conduction edge in Zn₂V₂O₇ and the higher valence edge in GeSe"}, "standard_errors": {"valence_offset_eV": 0.2, "conduction_offset_eV": 0.2, "interface_dipole_eV": 0.2}, "definitions": {"valence_offset_eV": "The film's valence edge less the substrate's.", "conduction_offset_eV": "The film's conduction edge less the substrate's.", "work_of_separation_J_per_m2": "The energy to part the interface into two relaxed slabs, with the film still strained.", "shortest_distance_across_A": "The shortest distance between an atom of the substrate and one of the film.", "interface_dipole_eV": "How far joining raises the film's levels against the substrate's, from where a common vacuum level puts them.", "standard_errors": "Rough allowances for tied endings, a field in a slab, charge in r²SCAN's bands or a semimetal's gap on the k-mesh. They aren't statistical, and leave out the method's own error."}, "search": ["the learned potential PET-MAD, with D3's dispersion, relaxed 32 placings, and has a work of separation of 0.35 J/m² for this one", "GeSe ends, before relaxing and in one cell of its face, in Ge, Se₂ at 1.8 Å, Ge at 2.3 Å", "Zn₂V₂O₇ ends, before relaxing and in one cell of its face, in O, O at 1.3 Å, ZnVO at 1.7 Å, O₂ at 2.1 Å"], "other_endings": [], "bonding": "shortest distance across 2.08 Å (O–Ge, the film's atom first); contacts within 1.17 times their covalent radii and 0.7 Å of both atoms' shortest: O–Ge 1.2 per nm² at 2.08 Å", "structure": {"cell_A": [[7.571, 0.0, 0.0], [0.0, 10.904, 0.0], [0.0, 0.0, 57.6]], "symbols": "Ge Se Se Ge Ge Se Se Ge Ge Se Se Ge Ge Se Se Ge Ge Se Se Ge Ge Se Se Ge Ge Se Se Ge Ge Se Se Ge Ge Se Se Ge Ge Se Se Ge Ge Se Se Ge Ge Se Se Ge Ge Se Se Ge Ge Se Se Ge Ge Se Se Ge Ge Se Se Ge Ge Se Se Ge Ge Se Se Ge Ge Se Se Ge Ge Se Se Ge O O Zn V O O O V Zn O O O O Zn V O O O V Zn O O O O Zn V O O O V Zn O O O O Zn V O O O V Zn O O O O Zn V O O O V Zn O O O O Zn V O O O V Zn O O O O Zn V O O O V Zn O O O O Zn V O O O V Zn O O O O Zn V O O O V Zn O O O O Zn V O O O V Zn O O O O Zn V O O O V Zn O O O O Zn V O O O V Zn O O", "substrate_atoms": 80, "positions_from_the_learned_potential_A": [[2.84, 0.51, 6.96], [0.95, 1.53, 8.32], [2.84, 9.2, 8.24], [0.94, 4.1, 8.78], [0.94, 9.58, 9.92], [2.84, 3.81, 10.45], [0.95, 7.09, 10.53], [2.84, 1.29, 11.11], [2.84, 6.82, 12.23], [0.95, 1.61, 12.79], [2.84, 9.29, 12.89], [0.95, 4.11, 13.37], [0.95, 9.56, 14.6], [2.84, 3.84, 15.08], [0.95, 7.06, 15.18], [2.84, 1.34, 15.66], [2.84, 6.8, 16.88], [0.95, 1.61, 17.36], [2.84, 9.29, 17.47], [0.95, 4.11, 17.95], [0.95, 9.56, 19.17], [2.84, 3.84, 19.65], [0.95, 7.06, 19.75], [2.84, 1.34, 20.23], [2.84, 6.8, 21.45], [0.95, 1.61, 21.93], [2.84, 9.29, 22.04], [0.95, 4.11, 22.52], [0.95, 9.56, 23.74], [2.84, 3.84, 24.22], [0.94, 7.07, 24.31], [2.85, 1.35, 24.92], [2.84, 6.75, 26.01], [0.94, 1.61, 26.57], [2.82, 9.27, 26.68], [1.06, 4.12, 27.2], [0.88, 9.49, 28.33], [2.86, 3.67, 28.84], [0.89, 6.99, 28.56], [2.78, 6.38, 30.31], [6.62, 0.51, 6.96], [4.73, 1.53, 8.32], [6.62, 9.2, 8.24], [4.73, 4.1, 8.78], [4.73, 9.58, 9.92], [6.62, 3.81, 10.45], [4.73, 7.09, 10.53], [6.62, 1.29, 11.11], [6.63, 6.82, 12.23], [4.73, 1.61, 12.79], [6.62, 9.29, 12.89], [4.73, 4.11, 13.37], [4.73, 9.56, 14.6], [6.62, 3.84, 15.08], [4.73, 7.06, 15.18], [6.62, 1.34, 15.66], [6.62, 6.8, 16.88], [4.73, 1.61, 17.36], [6.62, 9.29, 17.47], [4.73, 4.11, 17.95], [4.73, 9.56, 19.17], [6.62, 3.84, 19.65], [4.73, 7.06, 19.75], [6.62, 1.34, 20.23], [6.62, 6.8, 21.45], [4.73, 1.61, 21.93], [6.62, 9.29, 22.04], [4.73, 4.11, 22.52], [4.73, 9.56, 23.74], [6.62, 3.84, 24.22], [4.71, 7.08, 24.26], [6.64, 1.35, 24.88], [6.6, 6.79, 26.01], [4.77, 1.65, 26.57], [6.57, 9.3, 26.58], [4.68, 4.15, 27.24], [4.74, 9.55, 28.33], [6.68, 3.81, 28.83], [4.74, 7.03, 28.84], [6.7, 6.01, 30.06], [5.16, 5.52, 50.64], [3.13, 6.73, 49.26], [1.68, 5.37, 48.84], [4.69, 5.37, 49.15], [0.63, 3.83, 49.3], [1.84, 9.24, 48.66], [3.24, 4.26, 48.81], [3.26, 8.34, 48.55], [3.12, 2.48, 48.27], [1.75, 1.09, 48.12], [0.77, 6.64, 47.69], [3.6, 8.19, 46.85], [2.93, 2.61, 46.22], [1.25, 1.36, 46.15], [0.76, 6.44, 45.94], [4.67, 4.84, 45.82], [2.02, 5.19, 45.8], [3.25, 0.14, 45.37], [3.26, 4.07, 45.33], [2.82, 9.08, 45.26], [1.38, 7.66, 44.9], [0.66, 2.31, 44.47], [3.26, 3.82, 43.65], [2.62, 9.27, 43.2], [4.91, 2.43, 42.87], [4.37, 7.53, 42.78], [0.68, 5.89, 42.68], [1.82, 0.88, 42.47], [2.96, 6.78, 42.26], [6.83, 5.14, 42.17], [2.51, 4.79, 42.08], [1.03, 3.39, 41.74], [4.18, 3.4, 41.3], [6.77, 4.91, 40.48], [2.35, 4.91, 40.03], [0.86, 3.52, 39.69], [4.1, 3.17, 39.61], [4.19, 6.99, 39.51], [1.55, 7.43, 39.3], [2.69, 2.42, 39.09], [2.78, 6.24, 38.99], [2.24, 0.43, 38.91], [4.54, 4.49, 38.57], [0.12, 4.5, 38.12], [2.71, 6.01, 37.3], [1.93, 0.79, 36.84], [4.19, 4.76, 36.56], [0.11, 4.37, 36.44], [3.97, 2.76, 36.29], [1.46, 3.34, 35.9], [2.32, 8.94, 36.04], [2.54, 1.98, 35.78], [2.02, 7.02, 35.69], [0.42, 5.81, 35.41], [3.44, 5.83, 34.91], [2.58, 1.6, 34.05], [1.47, 7.25, 33.25], [0.08, 5.87, 33.37], [3.91, 5.31, 33.33], [0.04, 4.08, 32.77], [5.26, 4.29, 33.66], [2.76, 4.35, 32.59], [1.98, 8.67, 32.46], [1.59, 2.88, 32.9], [4.27, 6.63, 32.28], [2.47, 8.28, 30.91], [1.37, 0.07, 50.64], [6.91, 1.28, 49.26], [5.47, 10.82, 48.84], [0.9, 10.82, 49.15], [4.42, 9.28, 49.3], [5.63, 3.79, 48.66], [7.03, 9.71, 48.81], [7.05, 2.89, 48.55], [6.9, 7.93, 48.27], [5.54, 6.54, 48.12], [4.55, 1.19, 47.69], [7.39, 2.74, 46.85], [6.72, 8.06, 46.22], [5.03, 6.82, 46.15], [4.55, 0.99, 45.94], [0.88, 10.29, 45.82], [5.8, 10.64, 45.8], [7.04, 5.59, 45.37], [7.04, 9.52, 45.33], [6.61, 3.62, 45.26], [5.16, 2.21, 44.9], [4.45, 7.76, 44.47], [7.04, 9.27, 43.65], [6.41, 3.82, 43.2], [1.13, 7.88, 42.87], [0.59, 2.08, 42.78], [4.46, 0.44, 42.68], [5.6, 6.33, 42.47], [6.75, 1.33, 42.26], [3.05, 10.59, 42.17], [6.3, 10.24, 42.08], [4.81, 8.85, 41.74], [0.39, 8.85, 41.3], [2.99, 10.36, 40.48], [6.14, 10.37, 40.03], [4.64, 8.98, 39.69], [0.32, 8.63, 39.61], [0.4, 1.53, 39.51], [5.33, 1.98, 39.3], [6.47, 7.88, 39.09], [6.56, 0.78, 38.99], [6.03, 5.88, 38.91], [0.76, 9.94, 38.57], [3.9, 9.95, 38.12], [6.5, 0.56, 37.3], [5.83, 5.94, 36.81], [0.56, 10.13, 36.57], [3.83, 9.6, 36.47], [7.53, 8.19, 36.41], [4.95, 8.37, 36.0], [6.44, 3.41, 35.96], [6.33, 7.27, 35.79], [5.64, 1.61, 35.9], [4.22, 0.13, 35.6], [7.55, 10.76, 34.78], [6.29, 7.2, 34.02], [5.63, 1.56, 33.87], [4.08, 0.27, 33.6], [7.16, 0.06, 33.18], [3.33, 9.35, 33.31], [0.72, 9.88, 32.34], [5.69, 10.12, 32.74], [6.16, 2.95, 32.81], [5.04, 8.29, 32.98], [0.1, 1.6, 32.48], [5.39, 2.83, 31.44]], "relaxed_positions_A": [[2.84, 0.51, 6.96], [0.95, 1.53, 8.32], [2.84, 9.2, 8.24], [0.94, 4.1, 8.78], [0.94, 9.58, 9.92], [2.84, 3.81, 10.45], [0.95, 7.09, 10.53], [2.84, 1.29, 11.11], [2.84, 6.82, 12.23], [0.95, 1.61, 12.79], [2.84, 9.29, 12.89], [0.95, 4.11, 13.37], [0.95, 9.56, 14.6], [2.84, 3.84, 15.08], [0.95, 7.06, 15.18], [2.84, 1.34, 15.66], [2.84, 6.8, 16.88], [0.95, 1.61, 17.36], [2.84, 9.29, 17.47], [0.95, 4.11, 17.95], [0.95, 9.56, 19.17], [2.84, 3.84, 19.65], [0.95, 7.06, 19.75], [2.84, 1.34, 20.23], [2.84, 6.8, 21.45], [0.95, 1.61, 21.93], [2.84, 9.29, 22.04], [0.95, 4.11, 22.52], [0.95, 9.56, 23.74], [2.84, 3.84, 24.22], [0.93, 7.07, 24.35], [2.85, 1.36, 24.92], [2.84, 6.75, 26.02], [0.94, 1.64, 26.59], [2.83, 9.29, 26.68], [1.06, 4.14, 27.18], [0.89, 9.52, 28.34], [2.87, 3.7, 28.86], [0.88, 6.98, 28.54], [2.71, 6.29, 30.24], [6.62, 0.51, 6.96], [4.73, 1.53, 8.32], [6.62, 9.2, 8.24], [4.73, 4.1, 8.78], [4.73, 9.58, 9.92], [6.62, 3.81, 10.45], [4.73, 7.09, 10.53], [6.62, 1.29, 11.11], [6.63, 6.82, 12.23], [4.73, 1.61, 12.79], [6.62, 9.29, 12.89], [4.73, 4.11, 13.37], [4.73, 9.56, 14.6], [6.62, 3.84, 15.08], [4.73, 7.06, 15.18], [6.62, 1.34, 15.66], [6.62, 6.8, 16.88], [4.73, 1.61, 17.36], [6.62, 9.29, 17.47], [4.73, 4.11, 17.95], [4.73, 9.56, 19.17], [6.62, 3.84, 19.65], [4.73, 7.06, 19.75], [6.62, 1.34, 20.23], [6.62, 6.8, 21.45], [4.73, 1.61, 21.93], [6.62, 9.29, 22.04], [4.73, 4.11, 22.52], [4.73, 9.56, 23.74], [6.62, 3.84, 24.22], [4.71, 7.08, 24.31], [6.63, 1.36, 24.88], [6.59, 6.77, 26.04], [4.77, 1.66, 26.59], [6.58, 9.31, 26.61], [4.71, 4.15, 27.23], [4.73, 9.57, 28.35], [6.7, 3.83, 28.86], [4.72, 7.01, 28.83], [6.7, 6.05, 30.09], [5.12, 5.52, 50.62], [3.08, 6.72, 49.25], [1.64, 5.36, 48.82], [4.64, 5.37, 49.13], [0.59, 3.83, 49.28], [1.8, 9.24, 48.64], [3.2, 4.25, 48.8], [3.22, 8.34, 48.53], [3.07, 2.48, 48.25], [1.71, 1.09, 48.11], [0.73, 6.63, 47.67], [3.56, 8.19, 46.84], [2.89, 2.61, 46.2], [1.21, 1.36, 46.13], [0.72, 6.44, 45.93], [4.63, 4.83, 45.81], [1.98, 5.19, 45.79], [3.21, 0.13, 45.35], [3.22, 4.07, 45.31], [2.78, 9.07, 45.24], [1.34, 7.66, 44.88], [0.62, 2.3, 44.45], [3.22, 3.81, 43.63], [2.58, 9.26, 43.19], [4.87, 2.42, 42.85], [4.33, 7.52, 42.76], [0.63, 5.88, 42.66], [1.78, 0.87, 42.46], [2.92, 6.78, 42.25], [6.79, 5.14, 42.15], [2.47, 4.78, 42.07], [0.99, 3.39, 41.72], [4.13, 3.4, 41.28], [6.73, 4.91, 40.46], [2.31, 4.91, 40.01], [0.81, 3.52, 39.68], [4.06, 3.17, 39.59], [4.15, 6.98, 39.49], [1.5, 7.42, 39.28], [2.65, 2.42, 39.07], [2.73, 6.23, 38.98], [2.2, 0.43, 38.89], [4.5, 4.49, 38.55], [0.08, 4.49, 38.11], [2.67, 6.0, 37.29], [1.91, 0.76, 36.85], [4.18, 4.75, 36.52], [0.14, 4.33, 36.41], [3.96, 2.75, 36.29], [1.47, 3.3, 35.88], [2.31, 8.92, 36.01], [2.56, 1.92, 35.77], [2.0, 7.0, 35.58], [0.36, 5.8, 35.44], [3.45, 5.79, 34.91], [2.58, 1.59, 34.03], [1.48, 7.26, 33.4], [0.05, 5.88, 33.32], [3.94, 5.33, 33.32], [0.09, 4.08, 32.79], [5.34, 4.37, 33.63], [2.83, 4.33, 32.56], [2.0, 8.64, 32.52], [1.62, 2.89, 32.9], [4.28, 6.66, 32.3], [2.38, 8.21, 30.98], [1.33, 0.07, 50.62], [6.87, 1.27, 49.25], [5.43, 10.82, 48.82], [0.86, 10.82, 49.13], [4.37, 9.28, 49.28], [5.58, 3.79, 48.64], [6.99, 9.7, 48.8], [7.0, 2.89, 48.53], [6.86, 7.93, 48.25], [5.5, 6.54, 48.11], [4.51, 1.18, 47.67], [7.35, 2.74, 46.84], [6.68, 8.06, 46.2], [4.99, 6.81, 46.13], [4.51, 0.98, 45.93], [0.84, 10.28, 45.81], [5.76, 10.64, 45.79], [6.99, 5.59, 45.35], [7.0, 9.52, 45.31], [6.56, 3.62, 45.24], [5.12, 2.21, 44.88], [4.41, 7.75, 44.45], [7.0, 9.26, 43.63], [6.37, 3.81, 43.19], [1.09, 7.87, 42.85], [0.55, 2.07, 42.76], [4.42, 0.43, 42.66], [5.56, 6.33, 42.46], [6.7, 1.32, 42.25], [3.01, 10.59, 42.15], [6.26, 10.24, 42.07], [4.77, 8.84, 41.72], [0.35, 8.85, 41.28], [2.94, 10.36, 40.46], [6.1, 10.36, 40.01], [4.6, 8.97, 39.68], [0.28, 8.62, 39.59], [0.36, 1.53, 39.49], [5.29, 1.97, 39.28], [6.43, 7.87, 39.07], [6.52, 0.78, 38.98], [5.98, 5.88, 38.89], [0.71, 9.94, 38.55], [3.86, 9.95, 38.11], [6.46, 0.55, 37.29], [5.75, 6.0, 36.83], [0.56, 10.11, 36.53], [3.81, 9.62, 36.44], [7.52, 8.2, 36.43], [4.96, 8.44, 35.97], [6.42, 3.43, 35.94], [6.32, 7.26, 35.79], [5.65, 1.61, 35.86], [4.15, 0.18, 35.59], [7.53, 10.81, 34.8], [6.29, 7.21, 34.02], [5.59, 1.61, 33.85], [4.09, 0.29, 33.56], [7.2, 0.06, 33.18], [3.37, 9.36, 33.3], [0.75, 9.88, 32.38], [5.71, 10.15, 32.73], [6.18, 2.96, 32.81], [5.07, 8.32, 32.96], [0.11, 1.61, 32.5], [5.41, 2.86, 31.43]], "largest_force_eV_per_A": 0.065}, "notes_on_the_results": {"warnings": ["In r²SCAN's narrower gaps the two crystals' bands overlap, so charge that passes between them may make the offsets too small.", "The calculated cell of GeSe differs in shape from its measured one by over 5%, so the fit and the strains may not be the real crystal's."]}, "run_times": ["structure search with the learned potential PET-MAD and D3 (212 atoms): 727 s on 16 vCPUs (AMD EPYC).", "r²SCAN+rVV10 potentials and edges of a bulk crystal in our DFT code, 2 runs (8 to 11 atoms): 6 to 7 s each on 16 vCPUs (AMD EPYC).", "HSE06 band edges of a bulk crystal in our DFT code, 2 runs (8 to 11 atoms): 8 to 10 s each on 16 vCPUs (AMD EPYC).", "r²SCAN+rVV10 relaxation of a slab in our DFT code, 3 runs (80 to 212 atoms): 90 to 795 s each on 16 vCPUs (AMD EPYC, Intel Xeon).", "r²SCAN+rVV10 single point of a slab in our DFT code, 3 runs (80 to 212 atoms): 67 to 535 s each on 16 vCPUs (AMD EPYC, Intel Xeon)."]}